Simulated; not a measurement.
{"formula": "Sr2VWO6", "space_group": "C2/m", "property": "magnetic ground state among collinear orders", "method": {"name": "r²SCAN+U (U = 1 eV on V and 3 eV on W)", "program": "dft", "known_error": "On oxides and halides with a U in our tests, it told rightly whether a magnet has a net moment or is an antiferromagnet in 158 of 184, missed measured ordered moments by 0.3 μB on average, and gave an order to 10 of 11 that really have none. Its competing phases and elements may have used one too. Put on one zero, their energies agreed within 0.13 meV per atom in nine of ten, but about one magnetic run in fifty ended in another state."}, "notes": ["The moments are spins alone, and a site's is that within a sphere whose radius is about 0.4 of its atom's shortest bond. That holds only a third to three quarters of a 4d or 5d ion's spin.", "The values with spin–orbit coupling rest on a further run, with no atom moved and the spins started along c. All the others leave it out.", "The crystal's structure is within 0.1 Å of space group I4/m.", "The gap in r²SCAN+U may be too narrow, but a U on Mo or W can also open a gap in a crystal that is really a metal.", "The magnetic orders were compared without spin–orbit coupling, which is strong on W, and can change which is lowest.", "With a U, an order of the d orbitals can distort a crystal far more than it really does."], "caution": "Some of these results are doubtful; see the notes after them.", "values": {"magnetic_order": "antiferromagnetic", "kind_of_order_is_decided_in_this_method": true, "net_moment_μB_per_formula_unit": 0.0, "site_moments_μB": {"V": [1.49, -1.49], "W": [0.39, -0.39]}, "with_spin_orbit": {"sizes_of_spin_moments_μB": {"V": 1.49, "W": 0.38}}, "without_it_on_the_same_k_points": {"sizes_of_spin_moments_μB": {"V": 1.49, "W": 0.39}}, "list_of_orders": [{"order": "the ground state's order (spins opposed in none of the V–W pairs at 3.93 Å, half at 3.96 Å, half of the V–V pairs at 5.57 Å, 2/3 at 5.59 Å and all at 5.62 Å)", "energy_meV_per_magnetic_atom": -26}, {"order": "spins opposed in all of the V–W pairs at 3.93 Å, half at 3.96 Å, half of the V–V pairs at 5.57 Å, 2/3 at 5.59 Å and all at 5.62 Å", "energy_meV_per_magnetic_atom": -15.2}, {"order": "spins opposed in all of the V–W pairs at 3.93 Å, none at 3.96 Å, all of the V–V pairs at 5.57 Å, 2/3 at 5.59 Å and none at 5.62 Å", "energy_meV_per_magnetic_atom": -12.1}, {"order": "parallel spins", "energy_meV_per_magnetic_atom": 0}, {"order": "V opposed to W (spins opposed in all of the V–W pairs at 3.93 Å, all at 3.96 Å, none of the V–V pairs at 5.57 Å, none at 5.59 Å and none at 5.62 Å)", "energy_meV_per_magnetic_atom": 61}]}, "structure": {"cell": {"a": 7.858, "b": 7.977, "c": 5.552, "beta": 134.95}, "sites": [["Sr", "4g", 0, 0.2488, 0], ["V", "2c", 0, 0, 0.5], ["W", "2d", 0, 0.5, 0.5], ["O", "4h", 0, 0.2497, 0.5], ["O", "4i", 0.2186, 0, 0.998], ["O", "4i", 0.2885, 0, 0.5591]], "relaxed_in": "r²SCAN+U (U = 1 eV on V and 3 eV on W)", "starting_structure": "a calculated one from the Alexandria database"}, "ground_state": {"method": "r²SCAN+U", "program": "dft", "energy_above_hull_meV_per_atom": 0}, "notes_on_the_results": {"notes": ["By their coarse meshes of k-points, the list's energies can be several meV off.", "The crystal's relaxation began in space group P2_1/c with 20 atoms in the primitive cell, and ended within 0.03 Å of the higher symmetry of space group C2/m.", "The lowest calculated mixture of competing phases rests on the fitted energy of W, with which that metal's compounds are usually off by 0.1 eV for each of its atoms, and seldom by over 0.3. Alloys and other metal-rich compounds of W are left out in r²SCAN+U, and one of them might lower the mixture.", "Spins are parallel out to 3.93 Å, and opposed in all of the V–W pairs at 3.99 Å and in none of the V–V pairs at 5.56 Å. The spins form alternating (010) layers, 4.0 Å apart. The pairs that O bridges at over 140° are V–O–W at 3.93 Å (166°), all parallel; and V–O–W at 3.99 Å (180°), all opposed.", "This is the lowest state found from 15 collinear starts. The list's distances and energies, per V or W atom, are from rougher runs with fewer k-points, on the structure relaxed from parallel spins. With the two compared states relaxed and with the full k-points, this state lies 29 meV per V or W atom below parallel spins. The list leaves out further states, from −7.4 up. In the list, the state at +61 is a metal.", "The electrons with a U may settle in several states, and this is the lowest that a search found in this cell. The orbitals with a U have less symmetry than the starting structure, and the atoms were free to follow."]}}